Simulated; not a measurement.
{"formula": "KPtPaS3", "space_group": "Cmcm", "property": "band gap", "method": {"name": "HSE06, without phonons or spin–orbit coupling, but for the values that name the coupling", "program": "dft", "known_error": "In our three tests on gaps that end in an empty f level, HSE06 without spin–orbit coupling lay 0 to 1.1 eV above the measured optical gap."}, "notes": ["The change that spin–orbit coupling makes to the gap is from HSE06 made self-consistent with it.", "Coordinates of k are in the reciprocal axes of the conventional cell.", "The remaining notes are on the crystal's structure and ground state.", "Few compounds of Pa have been made, so a missing competing phase is likelier than usual.", "The ground state's two gaps alone don't show whether spin–orbit coupling has inverted the bands."], "values": {"band_gap_eV": 1.44, "gap_type": "direct", "valence_top_at": "zone-boundary point k = (0, 1, 0)", "conduction_bottom_at": "zone-boundary point k = (0, 1, 0)", "least_direct_gap_eV": 1.44, "band_gap_with_spin_orbit_eV": 1.27, "gap_type_with_spin_orbit": "indirect", "least_direct_gap_with_spin_orbit_eV": 1.33}, "structure": {"cell": {"a": 3.979, "b": 14.085, "c": 10.113}, "sites": [["K", "4c", 0, 0.2529, 0.25], ["Pt", "4c", 0, 0.5319, 0.25], ["Pa", "4a", 0, 0, 0], ["S", "4c", 0, 0.9322, 0.25], ["S", "8f", 0, 0.3734, 0.5519]], "relaxed_in": "r²SCAN", "starting_structure": "a calculated one from the Alexandria database"}, "ground_state": {"method": "r²SCAN", "program": "dft", "energy_above_hull_meV_per_atom": 23, "band_gap_eV": 0.62, "band_gap_with_spin_orbit_eV": 0.45, "magnetic_order": "none"}, "run_times": {"this_property": ["HSE06 single point with band energies, 2 runs (12 atoms): 57 s (20 k-points, bands at 4 k-points) and 2.8 min (81 k-points, bands at 5 k-points) on 16 vCPUs.", "HSE06 single point (12 atoms, 48 k-points): 60 s on 16 vCPUs (AMD EPYC).", "HSE06+SOC single point with band energies (12 atoms, 48 k-points, bands at 2 k-points): 7.2 min on 32 vCPUs (AMD EPYC).", "Together these used 5.1 vCPU-hours."]}}